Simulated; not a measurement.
{"formula": "LiPO3", "space_group": "P2_1/c", "property": "refractive index and optical absorption", "method": {"name": "r²SCAN by independent particles, moved to HSE06's gap, without excitons, local fields, phonons or spin–orbit coupling", "program": "dft", "known_error": "In our tests on 54 crystals with direct gaps over 1.2 eV, it missed the refractive index measured below the gap by 3% on average, while Abbe numbers were about a quarter too high, and absorption near the edge was often only half the measured."}, "notes": ["The onsets share the error of HSE06's gap. In our tests on 19 crystals other than halides to which it gave over 6 eV, HSE06 missed the measured gap, mostly an edge of absorption, by 0.65 eV on average, and was usually too narrow.", "The remaining notes are on the crystal's structure and ground state.", "The gap in r²SCAN is typically 20 to 30% too narrow, by our tests."], "structure": {"cell": {"a": 5.345, "b": 16.985, "c": 8.808, "beta": 117.03}, "sites": [["Li", "4e", 0.0967, 0.1904, 0.2804], ["Li", "4e", 0.0716, 0.5204, 0.3705], ["Li", "4e", 0.1844, 0.1569, 0.9435], ["P", "4e", 0.3823, 0.599, 0.1893], ["P", "4e", 0.3801, 0.6909, 0.9045], ["P", "4e", 0.4969, 0.5634, 0.7201], ["O", "4e", 0.1306, 0.7186, 0.7498], ["O", "4e", 0.1567, 0.6034, 0.2441], ["O", "4e", 0.1885, 0.5586, 0.6045], ["O", "4e", 0.26, 0.6328, 0.0001], ["O", "4e", 0.3078, 0.0669, 0.8577], ["O", "4e", 0.3335, 0.1323, 0.1986], ["O", "4e", 0.4165, 0.2466, 0.4705], ["O", "4e", 0.4168, 0.5087, 0.1478], ["O", "4e", 0.4324, 0.1341, 0.6487]], "relaxed_in": "r²SCAN", "starting_structure": "a measured one from the Crystallography Open Database"}, "values": {"refractive_index_at_long_wavelengths": 1.53, "electronic_permittivity": 2.34, "refractive_index_at_589_nm": 1.54, "refractive_index_at_589_nm_by_polarisation": {"along b": 1.53, "at 5° from c": 1.54, "nearly perpendicular to the bc plane": 1.55}, "birefringence_at_long_wavelengths": 0.028, "birefringence_at_589_nm": 0.029, "abbe_number": 85, "onset_of_direct_absorption_at_1_per_μm_eV": 8.44, "onset_above_band_gap_eV": 0.8, "onset_of_direct_absorption_at_10_per_μm_eV": 9.39, "direct_absorption_at_589_nm_per_μm": 0, "efficiency_of_an_ideal_solar_cell_0.5_μm_thick_by_direct_absorption_percent": 0.0}, "ground_state": {"method": "r²SCAN", "program": "dft", "energy_above_hull_meV_per_atom": 0, "magnetic_order": "none"}, "notes_on_the_results": {"notes": ["Every transition is moved up by 1.20 eV, which makes the least direct gap 7.64 eV, as in HSE06. That is also its band gap.", "The transition across r²SCAN's least direct gap, at Γ, is forbidden or nearly so: its Kane energy 2|p|²/m is under 0.01 eV. The first transition at that point whose mean Kane energy is 1 eV or more lies 1.08 eV higher.", "Direct absorption that is under 1 per μm, but can still matter in a thick piece, begins at the least direct gap of 7.64 eV.", "Some polarisation reaches 1 per μm at 8.19 eV, and at 8.48 eV all of them do, a spread of 0.29 eV. The first polarisation lies perpendicular to the bc plane and the last along b, 90° apart.", "Up to 15 eV, the mean ε₂, smoothed by 0.1 eV, has a peak of 3.4 at 11.5 eV."]}, "run_times": {"this_property": ["HSE06 single point with band energies (60 atoms, 10 k-points, bands at 6 k-points): 35 s on 32 vCPUs (AMD EPYC).", "r²SCAN single point with independent-particle optics (60 atoms, 24 k-points, 12-point k-mesh for the optics, 327 bands, k·p interpolation between the k-points): 66 s on 16 vCPUs (AMD EPYC).", "r²SCAN single point with independent-particle optics (60 atoms, 24 k-points, 1 k-point for the optics, 113 empty bands): 31 s on 16 vCPUs (AMD EPYC).", "Together these used 45 vCPU-minutes."]}}